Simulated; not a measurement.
{"formula": "Sr8Ga2Ge", "space_group": "C2/m", "property": "electric field gradients and quadrupole couplings", "method": {"name": "r²SCAN", "program": "dft", "known_error": "In our tests on 74 crystals, none a known magnet or with a U, 83 quadrupole couplings lay typically 10% from the measured ones, but small ones can be far off, and in four salts with nearly degenerate d orbitals Fe's Mössbauer splittings were mostly 1.6 to 3 times too large."}, "notes": ["The gradients are for atoms at rest. Vzz is the tensor's principal value of largest size. A coupling is the size of eQVzz/h, for the isotope's tabulated quadrupole moment Q (Stone, IAEA, INDC(NDS)-0833, 2021). A site's number counts its element's sites in the structure's order.", "The gradients are those of the magnetic state, whose order, uneven filling of the orbitals or slight distortion can give a site a gradient or an asymmetry that the structure's symmetry forbids. Where it makes a site's atoms differ, the largest is given. An NQR line leaves out the hyperfine field of that order, which would split it."], "caution": "Some of these results are doubtful; see the notes after them.", "values": {"sites": {"Sr1": {"Vzz_1e21_V_per_m2": -4.33, "asymmetry": 0.94, "isotope": "87Sr", "quadrupole_coupling_size_MHz": 31.9, "highest_NQR_line_MHz": 4.92}, "Sr2": {"Vzz_1e21_V_per_m2": -1.02, "asymmetry": 0.52, "isotope": "87Sr", "quadrupole_coupling_size_MHz": 7.49, "highest_NQR_line_MHz": 1.22}, "Sr3": {"Vzz_1e21_V_per_m2": 2.84, "asymmetry": 0.27, "isotope": "87Sr", "quadrupole_coupling_size_MHz": 20.9, "highest_NQR_line_MHz": 3.47}, "Sr4": {"Vzz_1e21_V_per_m2": 4.26, "asymmetry": 0.31, "isotope": "87Sr", "quadrupole_coupling_size_MHz": 31.4, "highest_NQR_line_MHz": 5.19}, "Ga": {"Vzz_1e21_V_per_m2": -5.08, "asymmetry": 0.82, "Vzz_axis": "along b", "isotope": "69Ga", "quadrupole_coupling_size_MHz": 21.0, "highest_NQR_line_MHz": 11.6}, "Ge": {"Vzz_1e21_V_per_m2": 3.89, "asymmetry": 0.1, "isotope": "73Ge", "quadrupole_coupling_size_MHz": 18.4, "highest_NQR_line_MHz": 3.07}}}, "structure": {"cell": {"a": 20.188, "b": 5.573, "c": 7.758, "beta": 107.32}, "sites": [["Sr", "4i", 0.0938, 0, 0.4339], ["Sr", "4i", 0.1656, 0, 0.9646], ["Sr", "4i", 0.2888, 0, 0.6797], ["Sr", "4i", 0.4668, 0, 0.2002], ["Ga", "4i", 0.3167, 0, 0.293], ["Ge", "2a", 0, 0, 0]], "relaxed_in": "r²SCAN", "starting_structure": "a calculated one from the Alexandria database"}, "ground_state": {"method": "r²SCAN", "program": "dft", "energy_above_hull_meV_per_atom": 50, "magnetic_order": "ferromagnetic"}, "notes_on_the_results": {"notes": ["By Löwdin's projections, Ga's p orbital along the axis of Vzz holds 0.97 electrons, and the two across it 0.85 each on average. These counts move charge from anions to cations, so they compare only between sites with like neighbours, and to about 0.03 electron. In our tests an imbalance of under 0.2 electron followed the gradient poorly.", "At Sr1, Sr2, Sr3, Sr4 and Ge, a coarser mesh of k-points may change the gradient by up to a quarter, or by 0.04 × 10²¹ V/m² where it is small.", "Where the asymmetry is near 1, Vzz's sign and axis say little.", "The remaining notes are on the crystal's structure and ground state.", "DFT often gives a metal weak moments that the real one lacks, so this one's may not be real."]}, "run_times": {"this_property": ["r²SCAN single point with electric field gradients, 2 runs (11 atoms, spin-polarised): 57 s (243 k-points) and 2.0 min (480 k-points) on 16 vCPUs (AMD EPYC).", "r²SCAN single point (11 atoms, 243 k-points, spin-polarised): 81 s on 16 vCPUs (AMD EPYC).", "Together these used 69 vCPU-minutes."]}}